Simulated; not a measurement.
{"material": "amorphous Si₀.₉Sc₀.₁O₁.₉₅ on monolayer WS₂", "family": "amorphous insulators on monolayer channels", "design": {"channel": "WS2", "host": "Si", "guest": "Sc", "share": 0.1, "nitrogen": 0}, "what": "one cell of amorphous Si₀.₉Sc₀.₁O₁.₉₅", "formula": "Sc4O76Si35", "method": "Quenched from the melt with the learned potential PET-MAD, which also gave the vibrations, and relaxed with its cell in r²SCAN (our DFT code). The gap with vibrations is from one snapshot, so its difference from the gap at rest is noisy. A gap is at Γ. It passes over one filled level for every 20 anions, and up to as many empty ones that are spread over fewer than ten atoms. The optical permittivity is from r²SCAN in VASP.", "check_against_measurements": {"summary": "This method failed its check, against 20 barriers for holes by photoemission on MoS₂ and WS₂ of one or more layers. A change of insulator was 1.31 eV off (root mean square), where 0.5 was allowed and predicting no change gives 1.28. The values were 1.0 eV off, and the worst, one each of TiO₂ and ZnO, 2.5 eV. Three changes of channel on silica were 0.95 eV off, against 0.57. Six conduction edges by internal photoemission were from 0.4 eV too low to 1.4 eV too high. These figures are from before hydrogen was tethered to the anions in the melt. The channel's gap, which the barrier for electrons subtracts, is unchecked, as are the density, the permittivity and the bonds.", "properties": {}}, "caveats": ["By our own rule, a cell is partly crystallised if its cations' strongest Bragg peak is over half a perfect crystal's. Glassy ones have 0.15 to 0.4 of it, and some lie between.", "The hybrid's gaps of these glasses can miss those of real films by about 2 eV either way. Silica's is 9.9 eV against a measured 8.9 (Afanas'ev and Stesmans, 2000)."], "quench_ps": 13.8, "partly_crystallised": false, "density_g_cm3": 2.404, "optical_permittivity_zz": 2.285, "gap_ev": {"r2scan": 5.609, "hse06": 7.21, "dielectric_dependent_pbe0": 9.474, "dielectric_dependent_pbe0_with_vibrations": 9.824}, "cations": {"Sc": {"anions_around": 4.5, "median_bond_angstrom": 1.983}, "Si": {"anions_around": 4.0, "median_bond_angstrom": 1.616}}, "largest_force_left_ev_angstrom": 0.022, "structure_from_learned_potential": {"lattice_angstrom": [[11.846, 0.0, 0.0], [0.0, 11.846, 0.0], [0.0, 0.0, 11.846]], "sites_fractional": [["O", 0.7389, 0.3072, 0.6218], ["Si", 0.1882, 0.8182, 0.9236], ["Si", 0.4345, 0.1342, 0.7376], ["O", 0.184, 0.8701, 0.2462], ["O", 0.8961, 0.722, 0.883], ["O", 0.5234, 0.4237, 0.52], ["O", 0.5848, 0.831, 0.3427], ["Si", 0.7368, 0.4052, 0.2955], ["O", 0.244, 0.6597, 0.4247], ["O", 0.2943, 0.0321, 0.3602], ["O", 0.7866, 0.8838, 0.6483], ["O", 0.1215, 0.0961, 0.5439], ["O", 0.4102, 0.5429, 0.0733], ["O", 0.66, 0.699, 0.6659], ["O", 0.4222, 0.7649, 0.0501], ["Si", 0.4519, 0.3136, 0.5569], ["O", 0.1784, 0.2527, 0.9857], ["O", 0.9228, 0.9407, 0.9479], ["O", 0.0734, 0.6758, 0.7286], ["O", 0.9395, 0.0143, 0.7369], ["Si", 0.0951, 0.158, 0.2308], ["Si", 0.0104, 0.1153, 0.4725], ["Si", 0.5281, 0.501, 0.4058], ["O", 0.6405, 0.1752, 0.4693], ["Si", 0.9602, 0.6344, 0.7946], ["O", 0.6051, 0.4374, 0.3134], ["Si", 0.802, 0.9555, 0.0067], ["Si", 0.7379, 0.5892, 0.6776], ["Si", 0.0934, 0.4134, 0.2597], ["O", 0.8643, 0.629, 0.0824], ["O", 0.3237, 0.6717, 0.2244], ["O", 0.6949, 0.6354, 0.9469], ["O", 0.1403, 0.2838, 0.2643], ["O", 0.9231, 0.4313, 0.5753], ["O", 0.3515, 0.3755, 0.9484], ["Sc", 0.9357, 0.4503, 0.0031], ["O", 0.5054, 0.9512, 0.9755], ["O", 0.1873, 0.8665, 0.5122], ["O", 0.3705, 0.0692, 0.6423], ["Si", 0.6594, 0.8345, 0.6663], ["O", 0.7218, 0.3033, 0.2017], ["Si", 0.7944, 0.4037, 0.5426], ["O", 0.1281, 0.7615, 0.0316], ["O", 0.2853, 0.9094, 0.9596], ["Sc", 0.8034, 0.208, 0.065], ["O", 0.5998, 0.8695, 0.784], ["O", 0.1045, 0.8893, 0.8394], ["O", 0.5811, 0.6264, 0.4141], ["Si", 0.5909, 0.2535, 0.1562], ["Si", 0.5158, 0.8854, 0.4472], ["Si", 0.4551, 0.4273, 0.0186], ["Sc", 0.2589, 0.0159, 0.5194], ["O", 0.6973, 0.5028, 0.7753], ["O", 0.3989, 0.5062, 0.3619], ["O", 0.0301, 0.4322, 0.3803], ["Si", 0.2101, 0.6601, 0.7334], ["O", 0.3746, 0.9556, 0.1598], ["Si", 0.2923, 0.5813, 0.3254], ["Si", 0.8054, 0.7074, 0.9843], ["O", 0.0268, 0.1008, 0.3353], ["O", 0.2421, 0.5274, 0.7227], ["O", 0.5034, 0.0167, 0.4142], ["O", 0.7145, 0.0035, 0.912], ["O", 0.9795, 0.6772, 0.2592], ["O", 0.586, 0.881, 0.5626], ["Si", 0.6674, 0.1951, 0.6013], ["Si", 0.682, 0.5016, 0.9116], ["O", 0.0228, 0.4361, 0.1474], ["O", 0.7846, 0.3607, 0.4136], ["O", 0.1389, 0.3921, 0.5725], ["O", 0.0115, 0.1718, 0.1206], ["O", 0.9413, 0.2781, 0.9623], ["Si", 0.5886, 0.9743, 0.8708], ["O", 0.6387, 0.1931, 0.0467], ["Si", 0.5275, 0.1473, 0.3936], ["O", 0.5493, 0.6616, 0.1993], ["Si", 0.2257, 0.4021, 0.6756], ["O", 0.77, 0.4246, 0.9807], ["O", 0.7533, 0.7039, 0.2749], ["Si", 0.8446, 0.0075, 0.6395], ["O", 0.9028, 0.0402, 0.5198], ["O", 0.7277, 0.5206, 0.5595], ["O", 0.4315, 0.2307, 0.4505], ["O", 0.9783, 0.2468, 0.4908], ["O", 0.2489, 0.7181, 0.8503], ["Si", 0.3964, 0.8989, 0.0377], ["O", 0.1936, 0.0822, 0.1769], ["O", 0.1933, 0.3278, 0.7845], ["Si", 0.4297, 0.6613, 0.1343], ["O", 0.196, 0.5072, 0.2652], ["Si", 0.2629, 0.981, 0.2401], ["O", 0.3969, 0.8217, 0.4679], ["O", 0.5293, 0.2312, 0.6517], ["O", 0.357, 0.1931, 0.8327], ["O", 0.5452, 0.1807, 0.2631], ["O", 0.5557, 0.4557, 0.9327], ["Si", 0.6211, 0.7057, 0.307], ["Si", 0.2702, 0.2845, 0.8889], ["Si", 0.2749, 0.7668, 0.508], ["Si", 0.0233, 0.3737, 0.503], ["O", 0.0617, 0.0986, 0.9003], ["Sc", 0.1263, 0.732, 0.1923], ["O", 0.7344, 0.0931, 0.6589], ["O", 0.3443, 0.3494, 0.6273], ["O", 0.8183, 0.5019, 0.2501], ["O", 0.5401, 0.0801, 0.8005], ["O", 0.8111, 0.0494, 0.1025], ["O", 0.7656, 0.8262, 0.039], ["Si", 0.8591, 0.6316, 0.2228], ["Si", 0.0071, 0.9835, 0.8519], ["O", 0.4971, 0.3463, 0.1216], ["O", 0.8676, 0.6229, 0.6951], ["Si", 0.0517, 0.1998, 0.9897], ["O", 0.285, 0.7146, 0.6335], ["O", 0.9874, 0.5237, 0.8676]]}, "structure_after_r2scan": {"lattice_angstrom": [[11.725, -0.136, 0.189], [-0.136, 12.076, 0.038], [0.189, 0.038, 11.61]], "sites_fractional": [["O", 0.7318, 0.3111, 0.6229], ["Si", 0.1939, 0.8246, 0.9178], ["Si", 0.4343, 0.1342, 0.7444], ["O", 0.1752, 0.8724, 0.2623], ["O", 0.8955, 0.7276, 0.8734], ["O", 0.5267, 0.4183, 0.5151], ["O", 0.6072, 0.8346, 0.3532], ["Si", 0.7351, 0.4076, 0.2899], ["O", 0.2284, 0.6617, 0.4174], ["O", 0.2925, 0.0369, 0.3636], ["O", 0.7705, 0.8891, 0.6439], ["O", 0.1157, 0.0937, 0.5485], ["O", 0.4265, 0.5442, 0.0793], ["O", 0.6565, 0.6989, 0.6675], ["O", 0.4218, 0.764, 0.0442], ["Si", 0.452, 0.3113, 0.5587], ["O", 0.1782, 0.2488, 0.9914], ["O", 0.9285, 0.9424, 0.9573], ["O", 0.0787, 0.681, 0.7185], ["O", 0.9331, 0.0052, 0.7387], ["Si", 0.0933, 0.1538, 0.2263], ["Si", 0.0066, 0.1161, 0.4762], ["Si", 0.529, 0.5056, 0.4066], ["O", 0.6399, 0.1709, 0.4716], ["Si", 0.9598, 0.6412, 0.7831], ["O", 0.6052, 0.4494, 0.3049], ["Si", 0.8005, 0.952, 0.0089], ["Si", 0.7405, 0.5959, 0.6714], ["Si", 0.0982, 0.4053, 0.2535], ["O", 0.8733, 0.6349, 0.077], ["O", 0.3186, 0.669, 0.2195], ["O", 0.6949, 0.6333, 0.952], ["O", 0.1414, 0.2777, 0.2537], ["O", 0.9197, 0.4306, 0.575], ["O", 0.3479, 0.3835, 0.9553], ["Sc", 0.9397, 0.4502, 0.9971], ["O", 0.5148, 0.955, 0.9908], ["O", 0.1942, 0.8654, 0.5213], ["O", 0.364, 0.0708, 0.6526], ["Si", 0.6461, 0.8314, 0.6703], ["O", 0.7186, 0.3035, 0.2007], ["Si", 0.7898, 0.4073, 0.5413], ["O", 0.1344, 0.7709, 0.0324], ["O", 0.2967, 0.9117, 0.9507], ["Sc", 0.8048, 0.1987, 0.0682], ["O", 0.5924, 0.8652, 0.7946], ["O", 0.11, 0.8965, 0.8366], ["O", 0.5835, 0.6288, 0.4192], ["Si", 0.5887, 0.2525, 0.1546], ["Si", 0.5156, 0.8822, 0.4462], ["Si", 0.458, 0.428, 0.0216], ["Sc", 0.2553, 0.0177, 0.5277], ["O", 0.7091, 0.5083, 0.7738], ["O", 0.3977, 0.5172, 0.3711], ["O", 0.0302, 0.4208, 0.3767], ["Si", 0.2147, 0.6609, 0.7271], ["O", 0.3688, 0.9457, 0.165], ["Si", 0.2884, 0.5798, 0.3255], ["Si", 0.8066, 0.7084, 0.9821], ["O", 0.0231, 0.1022, 0.3368], ["O", 0.2394, 0.5288, 0.7243], ["O", 0.5028, 0.0123, 0.4172], ["O", 0.7215, 0.0008, 0.9068], ["O", 0.9871, 0.6669, 0.2605], ["O", 0.5601, 0.8731, 0.575], ["Si", 0.6668, 0.1959, 0.6043], ["Si", 0.687, 0.503, 0.9119], ["O", 0.0318, 0.4329, 0.1395], ["O", 0.7786, 0.3638, 0.4107], ["O", 0.1368, 0.3912, 0.5755], ["O", 0.0062, 0.1625, 0.1178], ["O", 0.9411, 0.2773, 0.9619], ["Si", 0.5907, 0.9741, 0.875], ["O", 0.6401, 0.1931, 0.0438], ["Si", 0.5259, 0.1421, 0.3971], ["O", 0.5481, 0.6788, 0.2045], ["Si", 0.2242, 0.4049, 0.6782], ["O", 0.7736, 0.4298, 0.9823], ["O", 0.7596, 0.6968, 0.2742], ["Si", 0.8366, 0.0078, 0.6429], ["O", 0.8961, 0.04, 0.5196], ["O", 0.7275, 0.5239, 0.5548], ["O", 0.4301, 0.2241, 0.4563], ["O", 0.9756, 0.2442, 0.4999], ["O", 0.2508, 0.7246, 0.8427], ["Si", 0.3985, 0.8964, 0.0395], ["O", 0.1911, 0.0755, 0.1752], ["O", 0.1937, 0.331, 0.7914], ["Si", 0.4335, 0.6651, 0.1334], ["O", 0.2063, 0.4919, 0.266], ["Si", 0.2576, 0.9803, 0.2462], ["O", 0.397, 0.8115, 0.4404], ["O", 0.5262, 0.2302, 0.6565], ["O", 0.3624, 0.2013, 0.8405], ["O", 0.5428, 0.1775, 0.2638], ["O", 0.5596, 0.4508, 0.9287], ["Si", 0.6275, 0.7097, 0.3115], ["Si", 0.2725, 0.2891, 0.8944], ["Si", 0.2751, 0.7651, 0.4992], ["Si", 0.0215, 0.3701, 0.5053], ["O", 0.0594, 0.1036, 0.8896], ["Sc", 0.1312, 0.737, 0.1959], ["O", 0.734, 0.0994, 0.6658], ["O", 0.3434, 0.3529, 0.6279], ["O", 0.8244, 0.4979, 0.239], ["O", 0.5375, 0.075, 0.8039], ["O", 0.7998, 0.0428, 0.108], ["O", 0.7626, 0.8235, 0.0375], ["Si", 0.8655, 0.6275, 0.2194], ["Si", 0.0086, 0.9841, 0.8508], ["O", 0.4949, 0.3423, 0.1221], ["O", 0.8712, 0.6357, 0.6791], ["Si", 0.0496, 0.1985, 0.9853], ["O", 0.2966, 0.7063, 0.6218], ["O", 0.98, 0.5306, 0.8563]]}, "run_times": ["r²SCAN and HSE06 on the channel in our DFT code, 2 runs (3 to 12 atoms): 22 to 28 s each on 16 vCPUs (AMD EPYC, Intel Xeon).", "melt, quench and vibrations of the glass with PET-MAD, 6 runs (115 atoms): 929 to 3,135 s each on 4 vCPUs (AMD EPYC, Intel Xeon).", "r²SCAN relaxation of the glass in our DFT code, 6 runs (115 atoms): 183 to 496 s each on 16 vCPUs (AMD EPYC, Intel Xeon).", "levels of the glass in our DFT code, once with HSE06 and twice with dielectric-dependent PBE0, 6 runs (115 atoms): 244 to 432 s each on 16 vCPUs (AMD EPYC, Intel Xeon).", "melt and quench of the film with PET-MAD, 16 runs (139 atoms): 1,006 to 2,471 s each on 4 vCPUs (AMD EPYC, Intel Xeon).", "relaxation of the sheet on the film with PET-MAD and D3, 16 runs (175 atoms): 314 to 818 s each on 4 vCPUs (AMD EPYC, Intel Xeon).", "r²SCAN+rVV10 relaxation of the stack in our DFT code, 16 runs (175 atoms): 59 to 220 s each on 16 vCPUs (AMD EPYC, Intel Xeon)."]}